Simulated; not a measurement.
{"formula": "HfZrSnC", "space_group": "P-3m1", "property": "Mössbauer parameters", "of": {"nucleus": "119Sn"}, "method": {"name": "r²SCAN", "program": "dft", "known_error": "In our tests its isomer shifts missed 27 measured ones by 0.12 mm/s on average, and its splittings were typically a quarter off, and too large for tin(II)."}, "notes": ["The parameters are for atoms at rest. Velocities are for the γ ray of 23.87 keV. The splitting has the sign of eQVzz, for the excited level's tabulated quadrupole moment Q of −132 mb (Stone, IAEA, INDC(NDS)-0833, 2021).", "The isomer shift is against CaSnO₃ or SnO₂, from the density at the nucleus by a straight line that is fitted to the measured shifts of 27 sites. How well it ranks similar crystals hasn't been tested.", "Spin–orbit coupling is left out, which can move the gradients at and beside Hf and Sn. In our tests it moved some heavy elements' by next to nothing, and Bi's in Bi₂Se₃ by over half."], "structure": {"cell": {"a": 3.35, "c": 14.562}, "sites": [["Hf", "2d", "1/3", "2/3", 0.0838], ["Zr", "2d", "1/3", "2/3", 0.4136], ["Sn", "2d", "1/3", "2/3", 0.7526], ["C", "1a", 0, 0, 0], ["C", "1b", 0, 0, 0.5]], "relaxed_in": "r²SCAN", "starting_structure": "a calculated one from the Open Quantum Materials Database"}, "values": {"sites": {"Sn": {"isomer_shift_mm_per_s": 2.04, "quadrupole_splitting_mm_per_s": 2.47, "Vzz_1e21_V_per_m2": -29.8, "asymmetry": 0, "Vzz_axis": "along c"}}}, "ground_state": {"method": "r²SCAN", "program": "dft", "energy_above_hull_meV_per_atom": 10, "magnetic_order": "none"}, "notes_on_the_results": {"notes": ["By Löwdin's projections, Sn's valence shell holds 1.42 s and 2.85 p electrons, of which the p orbital along the axis of Vzz holds 1.21 electrons, and the two across it 0.82 each on average. These counts move charge from anions to cations, so they compare only between sites with like neighbours, and to about 0.03 electron. In our tests such counts followed large changes of a gradient, but not always those of about 10%. In a few test crystals an s electron was worth about +3.6 mm/s of shift, and a p electron −0.4."]}, "run_times": {"this_property": ["r²SCAN single point with electric field gradients, 2 runs (8 atoms): 9 s (3,042 k-points) and 9 s (1,805 k-points) on 16 vCPUs (AMD EPYC).", "r²SCAN single point (8 atoms, 900 k-points): 44 s on 4 vCPUs (Intel Xeon).", "Together these used 7.7 vCPU-minutes."]}}